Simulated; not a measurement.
{"formula": "NiRh5Se8", "space_group": "F-43m", "property": "electric field gradients and quadrupole couplings", "method": {"name": "r²SCAN", "program": "dft", "known_error": "In our tests on 74 crystals, 83 quadrupole couplings of various elements lay typically 10% from the measured ones, and within 25% four times in five, though small ones can be far off."}, "notes": ["The gradients are for atoms at rest. Vzz is the tensor's principal value of largest size. A site's number counts its element's sites in the structure's order."], "caution": "Some of these results are doubtful; see the notes after them.", "structure": {"cell": {"a": 10.239}, "sites": [["Ni", "4a", 0, 0, 0], ["Rh", "4c", 0.25, 0.25, 0.25], ["Rh", "16e", 0.6269, 0.6269, 0.6269], ["Se", "16e", 0.3838, 0.3838, 0.3838], ["Se", "16e", 0.8698, 0.8698, 0.8698]], "relaxed_in": "r²SCAN", "starting_structure": "a calculated one from the Alexandria database"}, "values": {"sites": {"Ni": {"Vzz_1e21_V_per_m2": 0.0}, "Rh1": {"Vzz_1e21_V_per_m2": 0.0}, "Rh2": {"Vzz_1e21_V_per_m2": -3.61, "asymmetry": 0.0, "Vzz_axis": "along ⟨111⟩"}, "Se1": {"Vzz_1e21_V_per_m2": 4.35, "asymmetry": 0.0}, "Se2": {"Vzz_1e21_V_per_m2": -1.19, "asymmetry": 0.0}}}, "ground_state": {"method": "r²SCAN", "program": "dft", "energy_above_hull_meV_per_atom": 28, "magnetic_order": "none"}, "notes_on_the_results": {"notes": ["By Löwdin's projections, Rh2's d orbitals hold 8.18 electrons, and dxy + dx²−y² − (dxz + dyz)/2 − dz² is −0.10, with z along the axis of Vzz. These counts move charge from anions to cations, so they compare only between sites with like neighbours, and to about 0.03 electron. A positive imbalance makes Vzz more positive, but uneven p orbitals, which aren't counted, often outweigh it.", "At Se1 and Se2, a coarser mesh of k-points may change the gradient by up to a quarter, or by 0.04 × 10²¹ V/m² where it is small."]}, "run_times": {"this_property": ["r²SCAN single point with electric field gradients, 2 runs (14 atoms): 49 s (7×7×7 k-mesh) and 58 s (9×9×9 k-mesh) on 4 vCPUs (Intel Xeon).", "r²SCAN single point (14 atoms, 7×7×7 k-mesh): 58 s on 4 vCPUs (Intel Xeon).", "Together these used 11 vCPU-minutes."]}}